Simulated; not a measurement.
{"formula": "SrCuScTe2Se", "space_group": "Cmcm", "property": "dielectric response", "method": {"name": "r²SCAN perturbation theory for the field, and r²SCAN+rVV10 finite displacements for the vibrations, at 0 K", "program": "dft", "known_error": "In our tests against measurements, in r²SCAN, electronic permittivities over 5, in transition metals' compounds, were typically 16% too high (12 crystals), and static ones under 20 in those compounds were 13% off (10, mostly measured at room temperature)."}, "notes": ["In our tests on crystals that have gaps under 1.5 eV and no Pb or Bi, the electronic permittivity was up to 40% off.", "Our six compounds of Cu had electronic permittivities 15 to 38% too high.", "The indices and the reflectance, at normal incidence, hold well below the gap and above the vibrations, and the polarisability is by Clausius and Mossotti's relation. A single permittivity is a mean over directions, and the single index and the reflectance follow from the mean electronic permittivity. The principal indices are listed lowest first, and the birefringence is their spread.", "Tensors have x along a and y in the plane of a and b, and a Born tensor is that of the atom at its site's listed position, with a row for each direction of the field.", "The listed frequencies are harmonic, at Γ and transverse, with each degenerate set given once. Stability away from Γ wasn't calculated.", "The values leave out spin–orbit coupling.", "The remaining notes are on the crystal's structure and ground state.", "r²SCAN+rVV10 puts Cu's and Ag's filled d levels too high, so such a compound's gap is typically 0.6 to 1.1 eV too narrow, and can close.", "With spin–orbit coupling a gap in r²SCAN+rVV10 is usually too narrow, so it needn't be nearer the real one than the gap without."], "caution": "Some of these results are doubtful; see the notes after them.", "values": {"static_permittivity": 19.4, "electronic_permittivity": 9.46, "ionic_permittivity": 9.98, "refractive_index": 3.08, "principal_refractive_indices": [2.942, 3.074, 3.207], "birefringence": 0.265, "reflectance_below_the_gap": 0.259, "electronic_polarisability_Å3_per_formula_unit": 27.0, "static_permittivity_tensor": [[20.4, 0, 0], [0, 15.5, 0], [0, 0, 22.4]], "electronic_permittivity_tensor": [[10.3, 0, 0], [0, 8.66, 0], [0, 0, 9.45]], "born_charges_e": [{"site": "Sr", "mean": 2.86, "tensor": [[2.35, 0, 0], [0, 3.52, 0], [0, 0, 2.71]]}, {"site": "Cu", "mean": 0.46, "tensor": [[0.53, 0, 0], [0, 0.45, 0], [0, 0, 0.4]]}, {"site": "Sc", "mean": 4.04, "tensor": [[5.01, 0, 0], [0, 2.49, 0.43], [0, 0.03, 4.61]]}, {"site": "Te", "mean": -2.44, "tensor": [[-2.98, 0, 0], [0, -2.27, 0.21], [0, 0.4, -2.05]]}, {"site": "Se", "mean": -2.49, "tensor": [[-1.93, 0, 0], [0, -1.91, 0], [0, 0, -3.61]]}], "infrared_active_frequencies_cm-1": [59, 61, 75, 91, 101, 105, 109, 146, 147, 156, 157, 162, 181, 207, 223, 235], "permittivity_that_each_adds": [0.01, 0.0, 0.27, 0.04, 0.27, 1.67, 0.96, 2.28, 0.0, 0.21, 2.14, 0.71, 0.96, 0.01, 0.09, 0.36], "other_optical_frequencies_cm-1": [55, 57, 71, 72, 79, 87, 96, 97, 112, 119, 131, 155, 159, 161, 165, 165, 176], "highest_polar_longitudinal_frequency_cm-1": 252}, "structure": {"cell": {"a": 4.16, "b": 14.126, "c": 10.426}, "sites": [["Sr", "4c", 0, 0.2655, 0.25], ["Cu", "4c", 0, 0.5246, 0.25], ["Sc", "4a", 0, 0, 0], ["Te", "8f", 0, 0.3602, 0.5564], ["Se", "4c", 0, 0.9318, 0.25]], "relaxed_in": "r²SCAN+rVV10", "starting_structure": "a calculated one from the Open Quantum Materials Database"}, "ground_state": {"method": "r²SCAN+rVV10", "program": "dft", "energy_above_hull_meV_per_atom": 16, "magnetic_order": "none"}, "notes_on_the_results": {"notes": ["The least direct gap is only 0.85 eV in r²SCAN+rVV10, whose gaps are usually too narrow, so the electronic permittivity and the figures that grow with it may be too large. In our tests r²SCAN's ε∞ was 7% above measurement in GaAs, but 29% in Cu₂O, whose band edge has d states.", "Of the 9.98 that the ions add to the mean permittivity, 2.28 comes from the vibration at 146 cm⁻¹ (kinetic energy 35% Cu, 28% Sc, 23% Te and 12% Se), 2.14 from that at 157 cm⁻¹ (68% Sc and 18% Te) and 1.67 from that at 105 cm⁻¹ (70% Sr and 26% Te). The lowest vibration that adds 0.1 or more is at 75 cm⁻¹ (38% Sc, 30% Se and 14% Cu), and adds 0.27. The polar vibrations' mean frequency, weighted by what each adds and taken over inverse squares, is 131 cm⁻¹.", "The lowest optical vibration's kinetic energy is 86% Te and 14% Sc, and the highest one's 86% Sc and 10% Te.", "The structure's symmetry forbids piezoelectricity."]}, "run_times": {"this_property": ["r²SCAN+rVV10 finite-difference Γ-point phonons with their ground state (12 atoms, 96 k-points): 3.0 min on 16 vCPUs (Intel Xeon).", "r²SCAN DFPT permittivity and Born charges with their ground state (12 atoms, 96 k-points, 324-point k-mesh for the density and further k-points of its own for the field's response): 4.2 min on 16 vCPUs (AMD EPYC).", "Together these used 1.9 vCPU-hours."]}}